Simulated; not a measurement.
{"formula": "C12H12Ag2CoN8", "space_group": "P-42_1c", "property": "electric field gradients and quadrupole couplings", "method": {"name": "r²SCAN+rVV10", "program": "dft", "known_error": "In our tests on 74 crystals, none a known magnet or with a U, 83 quadrupole couplings lay typically 10% from the measured ones, but small ones can be far off, and in four salts with nearly degenerate d orbitals Fe's Mössbauer splittings were mostly 1.6 to 3 times too large."}, "notes": ["The gradients are for atoms at rest. Vzz is the tensor's principal value of largest size. A coupling is the size of eQVzz/h, for the isotope's tabulated quadrupole moment Q (Stone, IAEA, INDC(NDS)-0833, 2021). A site's number counts its element's sites in the structure's order.", "The gradients are those of the magnetic state, whose order, uneven filling of the orbitals or slight distortion can give a site a gradient or an asymmetry that the structure's symmetry forbids. Where it makes a site's atoms differ, the largest is given. An NQR line leaves out the hyperfine field of that order, which would split it.", "Our tests had no ²H, and no ¹⁴N in a molecule. Where water or a CH₃, NH₃ or NH₄ group turns, a measured coupling is an average, and can be far smaller.", "The remaining notes are on the crystal's structure and ground state.", "Without a U, the gap in r²SCAN+rVV10 of a compound with moments on an open d shell can be several times too narrow.", "r²SCAN+rVV10 can choose the wrong magnetic order, or give one to a crystal that really has none."], "caution": "Some of these results are doubtful; see the notes after them.", "values": {"sites": {"Ag": {"Vzz_1e21_V_per_m2": -26.5, "asymmetry": 0.16}, "Co": {"Vzz_1e21_V_per_m2": 1.45, "asymmetry": 0.0, "Vzz_axis": "along c", "isotope": "59Co", "quadrupole_coupling_size_MHz": 14.7, "highest_NQR_line_MHz": 3.16}, "C1": {"Vzz_1e21_V_per_m2": -1.45, "asymmetry": 0.16}, "C2": {"Vzz_1e21_V_per_m2": -2.04, "asymmetry": 0.04}, "C3": {"Vzz_1e21_V_per_m2": -2.13, "asymmetry": 0.14}, "N1": {"Vzz_1e21_V_per_m2": -4.32, "asymmetry": 0.61, "isotope": "14N", "quadrupole_coupling_size_MHz": 2.13, "highest_NQR_line_MHz": 1.92}, "N2": {"Vzz_1e21_V_per_m2": -3.39, "asymmetry": 0.91, "isotope": "14N", "quadrupole_coupling_size_MHz": 1.68, "highest_NQR_line_MHz": 1.64}, "H1": {"Vzz_1e21_V_per_m2": 2.93, "asymmetry": 0.09, "isotope": "2H", "quadrupole_coupling_size_MHz": 0.202, "highest_NQR_line_MHz": 0.156}, "H2": {"Vzz_1e21_V_per_m2": 2.91, "asymmetry": 0.11, "isotope": "2H", "quadrupole_coupling_size_MHz": 0.201, "highest_NQR_line_MHz": 0.156}, "H3": {"Vzz_1e21_V_per_m2": 2.96, "asymmetry": 0.09, "isotope": "2H", "quadrupole_coupling_size_MHz": 0.204, "highest_NQR_line_MHz": 0.158}}}, "structure": {"cell": {"a": 11.271, "c": 5.965}, "sites": [["Ag", "4d", 0, 0.5, 0.1468], ["Co", "2a", 0, 0, 0], ["C", "8e", 0.0159, 0.2444, 0.8136], ["C", "8e", 0.1267, 0.8536, 0.6567], ["C", "8e", 0.1225, 0.7427, 0.5628], ["N", "8e", -0.0388, 0.1389, 0.8157], ["N", "8e", 0.0315, 0.6809, 0.6631], ["H", "8e", 0.0722, 0.1841, 0.3792], ["H", "8e", 0.0908, 0.2661, 0.919], ["H", "8e", 0.1766, 0.7042, 0.4327]], "relaxed_in": "r²SCAN+rVV10", "starting_structure": "a measured one from the Crystallography Open Database"}, "ground_state": {"method": "r²SCAN+rVV10", "program": "dft", "energy_above_hull_meV_per_atom": 195, "magnetic_order": "ferromagnetic", "kind_of_order_is_decided_in_this_method": false}, "notes_on_the_results": {"notes": ["By Löwdin's projections, Co's d orbitals hold 7.30 electrons, and dxy + dx²−y² − (dxz + dyz)/2 − dz² is +0.03, with z along the axis of Vzz. These counts move charge from anions to cations, so they compare only between sites with like neighbours, and to about 0.03 electron. A positive imbalance makes Vzz more positive, but uneven p orbitals, which aren't counted, often outweigh it.", "Where the asymmetry is near 1, Vzz's sign and axis say little.", "The remaining notes are on the crystal's structure and ground state.", "The crystal's relaxation moved far from the starting structure.", "The magnetic order is undecided, since the lowest states are too close to rank with confidence."]}, "run_times": {"this_property": ["r²SCAN+rVV10 single point with electric field gradients (70 atoms, 72 k-points, spin-polarised): 1.9 min on 16 vCPUs (AMD EPYC).", "r²SCAN+rVV10 single point (70 atoms, 72 k-points, spin-polarised): 2.9 min on 16 vCPUs (AMD EPYC).", "Together these used 77 vCPU-minutes."]}}